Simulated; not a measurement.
{"material": "amorphous SiO₂/largely crystalline HfO₂ with an oxide layer of 75% W and 25% Nb", "family": "dipole layers between amorphous silica and largely crystalline hafnia", "design": {"dopant": "W", "codopant": "Nb", "share": 25}, "added_cations_1e14_per_cm2": {"Nb": 1.81, "W": 5.44}, "method": "Learned potentials made this structure. NEP89 quenched the two films, and PET-MAD relaxed them, and then, with every mass set to 25 u, melted the middle of the stack at 5000 K, held it at 3200 K for 4.5 ps, cooled it to 1400 K in 9 ps and then to 100 K, and relaxed it. r²SCAN at 500 eV (PAW, Γ point, dipole correction) then relaxed it for up to 12 steps, towards 0.12 eV/Å. Atoms tagged 0 stayed where the potentials put them, and those tagged 2 moved as one body. The undoped stacks' and crystalline oxides' values were calculated beforehand in the DFT code, with the same PAW files. A threshold shift is the vacuum step of a blank, which is the same stack with a layer of HfO₂, less this stack's.", "check_against_measurements": "This method missed its check: for six elements, differences between mean shifts were 0.32 V off, where 0.25 was allowed and predicting no change gives 0.44. That supports a large change's direction, and not its size. The other quantities are unchecked. No measured shift was compared for Nb. No measured shift was compared for W.", "limits": "There is no silicon channel, gate metal or fixed charge, and the layer was put at the interface by hand. The potentials have no explicit long-range electrostatics. PET-MAD's energies favour large dipoles more than r²SCAN's do, so it probably exaggerates differences between layers. The slab's free faces can set its gap. The melt's height is fixed by an assumed volume for each oxide, which the added thickness mostly repeats.", "note": "This is one small glass. Its step scatters from glass to glass by 0.6 to 1.2 V, depending on the layer, so only the mean of many is a prediction. A state's shares are as the DFT code divides it among the atoms, and another division would give other shares.", "zero_of_the_shifts": "The blank only adds HfO₂ to HfO₂, which should shift nothing, yet its vacuum step lies 0.26 ± 0.05 V from that of the stack with no layer, for an unknown cause. So the zero of these shifts is unsure by about that much, and those from the blank were mostly more negative than the measured ones. This layer's mean shift is negative from the blank and positive from the stack with no layer, so the calculation doesn't show which way it moves a threshold.", "threshold_shift_of_all_cells_V": {"mean": -0.154, "standard_error": 0.077, "cells": 127, "mean_from_the_stack_with_no_layer": 0.11}, "r2SCAN": {"vacuum_step_hafnia_less_silica_eV": -0.81, "slab_gap_eV": 3.229, "highest_filled_state_shares": {"O": 0.95, "Si": 0.0, "Hf": 0.04, "W": 0.0, "Nb": 0.0}, "lowest_empty_state_shares": {"O": 0.37, "Si": 0.0, "Hf": 0.04, "W": 0.45, "Nb": 0.13}, "threshold_shift_V": -0.749, "largest_force_left_eV_per_angstrom": 0.082, "dopants": {"Nb": {"effective_coordination_number": 5.27, "oxygen_bond_angstrom": 1.984, "share_of_its_oxygens_on_Si": 0.0, "share_of_its_oxygens_on_Hf": 0.92}, "W": {"effective_coordination_number": 4.4, "oxygen_bond_angstrom": 1.827, "share_of_its_oxygens_on_Si": 0.04, "share_of_its_oxygens_on_Hf": 0.56}}, "Si_O_Si_bridges": 47, "oxygens_on_one_Si": 2, "O_O_bonds": 0}, "structure_from_the_learned_potentials": {"cell_angstrom": [10.5, 10.5, 31.0], "elements": "O O Si O O O O Si Si O O Si O O O Si O O Si Si Si O O Si O O O Si O O Si Si O O O O O Si Si O O O Si Si O O Si O O Si O O O O O O O O O Si O Si Si O O O O Si Si O O Si O Hf O Hf O Hf Hf O O Hf Hf O O O O Hf O O O O O O O Hf O Hf O Hf O Hf O O Hf O O Hf O O O Hf O Hf O O O O O Hf O O O Hf O O O O Hf Hf O Hf Hf Hf O O O Hf O O O O O Hf O O O O O W O W Nb O O O O O Nb O W O O O O O O O O W W O O W O", "tags": "0111010001010011100100100000110011000100101011101110101000011010111101111122111211212222112221121111121221112222222211111211121212211212222112221111111111111111111111111111111", "positions_angstrom": [[2.293, 9.936, 7.432], [7.814, 0.551, 10.328], [5.386, 8.116, 12.083], [2.869, 5.436, 11.141], [10.026, 10.475, 7.637], [9.449, 7.507, 12.305], [7.614, 9.796, 6.328], [3.198, 8.731, 6.837], [0.568, 2.601, 8.905], [4.179, 1.499, 12.871], [9.346, 1.275, 5.54], [4.042, 0.2, 11.91], [1.461, 1.271, 8.913], [9.196, 4.045, 5.671], [5.198, 3.99, 13.02], [6.268, 6.52, 9.952], [0.727, 8.838, 15.74], [6.15, 9.936, 8.484], [1.002, 10.329, 8.331], [5.889, 5.32, 12.447], [3.392, 6.002, 7.714], [3.493, 7.612, 7.99], [7.422, 5.755, 12.797], [0.441, 7.893, 6.037], [5.853, 1.203, 6.522], [0.282, 7.858, 7.679], [1.754, 5.787, 7.78], [6.083, 5.442, 6.979], [7.767, 6.904, 10.44], [5.149, 0.304, 10.737], [0.398, 6.431, 8.489], [9.341, 2.633, 6.461], [5.813, 5.222, 10.828], [3.827, 3.079, 10.825], [2.081, 8.043, 5.765], [0.166, 2.857, 7.363], [4.703, 9.292, 6.356], [3.021, 4.244, 10.016], [6.062, 10.117, 6.867], [10.09, 9.16, 5.456], [2.584, 3.696, 13.049], [6.029, 2.026, 8.983], [2.241, 5.252, 12.679], [9.2, 10.286, 6.232], [1.031, 9.345, 9.601], [1.528, 3.746, 9.553], [1.154, 9.756, 11.147], [9.614, 5.577, 7.893], [10.297, 0.111, 11.429], [3.956, 3.042, 12.464], [9.801, 2.3, 9.911], [6.267, 6.156, 8.422], [2.765, 6.217, 13.829], [4.55, 5.86, 6.512], [2.49, 0.109, 11.471], [10.116, 6.56, 5.525], [7.469, 5.895, 6.206], [5.995, 3.833, 6.983], [8.076, 2.392, 7.44], [6.318, 0.57, 9.664], [4.41, 9.267, 12.616], [9.087, 5.544, 6.317], [9.178, 1.214, 10.963], [3.85, 4.76, 8.683], [1.275, 8.318, 11.899], [0.693, 5.66, 12.452], [5.304, 7.745, 10.492], [0.338, 7.012, 11.649], [6.465, 2.39, 7.465], [8.794, 1.9, 12.385], [0.305, 6.617, 10.067], [7.941, 7.131, 12.051], [3.068, 1.764, 21.559], [8.137, 0.84, 21.386], [4.687, 0.475, 23.535], [8.179, 1.737, 25.114], [8.129, 9.827, 19.965], [2.956, 8.489, 20.344], [10.032, 3.16, 20.358], [6.425, 2.888, 25.542], [4.664, 3.411, 16.837], [4.104, 6.888, 15.109], [9.926, 4.322, 24.011], [2.945, 9.841, 21.904], [4.687, 5.725, 23.529], [9.932, 0.446, 25.488], [1.176, 0.48, 23.53], [4.681, 6.984, 25.111], [9.985, 1.779, 21.837], [6.034, 6.597, 15.362], [9.935, 8.138, 25.541], [8.183, 8.453, 23.727], [4.684, 8.452, 23.722], [3.347, 8.24, 18.221], [8.062, 7.334, 19.772], [4.68, 1.737, 25.114], [6.33, 9.823, 21.841], [4.753, 5.815, 21.468], [6.464, 7.124, 21.668], [2.818, 3.2, 20.081], [4.625, 9.935, 19.907], [1.177, 1.738, 25.112], [8.211, 5.422, 17.129], [1.176, 3.204, 23.721], [1.179, 6.988, 25.107], [1.144, 1.781, 19.857], [10.109, 7.094, 21.186], [1.299, 5.876, 21.396], [6.436, 0.447, 25.485], [4.679, 3.199, 23.719], [2.929, 5.695, 25.473], [9.932, 9.574, 24.014], [8.175, 5.73, 23.53], [2.928, 4.318, 24.008], [8.177, 3.203, 23.723], [1.171, 5.728, 23.527], [1.105, 9.384, 20.102], [2.927, 7.104, 21.839], [5.624, 0.812, 17.334], [4.487, 9.684, 17.35], [4.562, 2.121, 19.489], [2.93, 8.135, 25.539], [1.351, 2.018, 15.741], [6.403, 8.547, 20.182], [9.882, 4.595, 21.928], [6.43, 5.695, 25.487], [9.846, 9.796, 21.797], [6.43, 8.137, 25.544], [7.049, 7.104, 16.92], [6.435, 9.57, 24.016], [8.187, 0.48, 23.532], [1.134, 0.5, 21.435], [8.103, 5.852, 21.371], [6.428, 4.322, 24.013], [6.441, 4.651, 21.826], [9.927, 2.889, 25.541], [2.93, 0.446, 25.481], [8.181, 6.985, 25.115], [2.928, 2.886, 25.539], [3.048, 6.036, 16.685], [3.024, 4.499, 21.868], [1.182, 8.454, 23.717], [9.926, 5.696, 25.483], [2.933, 9.57, 24.014], [1.166, 4.376, 20.094], [10.437, 0.478, 17.554], [8.418, 8.376, 16.155], [6.954, 8.372, 12.457], [6.524, 3.911, 18.901], [1.465, 1.649, 17.391], [6.188, 8.641, 18.017], [9.864, 9.483, 16.512], [4.735, 0.772, 21.385], [9.26, 0.244, 15.182], [5.032, 6.703, 12.888], [8.692, 4.723, 19.757], [2.782, 0.414, 17.482], [2.326, 3.101, 18.056], [9.674, 8.613, 20.06], [9.971, 8.535, 18.217], [8.53, 1.695, 14.245], [6.838, 1.606, 14.442], [6.236, 1.766, 21.566], [7.423, 2.577, 17.118], [9.973, 3.223, 18.096], [5.355, 6.239, 17.836], [4.207, 8.749, 15.65], [3.971, 4.895, 19.571], [2.07, 6.708, 19.546], [5.608, 2.544, 17.948], [8.286, 3.894, 18.066], [9.049, 3.16, 14.955], [4.69, 7.292, 20.018], [3.644, 6.33, 18.359], [8.362, 2.107, 19.881]]}, "structure_after_r2SCAN": {"cell_angstrom": [10.5, 10.5, 31.0], "elements": "O O Si O O O O Si Si O O Si O O O Si O O Si Si Si O O Si O O O Si O O Si Si O O O O O Si Si O O O Si Si O O Si O O Si O O O O O O O O O Si O Si Si O O O O Si Si O O Si O Hf O Hf O Hf Hf O O Hf Hf O O O O Hf O O O O O O O Hf O Hf O Hf O Hf O O Hf O O Hf O O O Hf O Hf O O O O O Hf O O O Hf O O O O Hf Hf O Hf Hf Hf O O O Hf O O O O O Hf O O O O O W O W Nb O O O O O Nb O W O O O O O O O O W W O O W O", "tags": "0111010001010011100100100000110011000100101011101110101000011010111101111122111211212222112221121111121221112222222211111211121212211212222112221111111111111111111111111111111", "positions_angstrom": [[2.293, 9.936, 7.432], [7.813, 0.552, 10.323], [5.369, 8.054, 12.095], [2.86, 5.393, 11.132], [10.026, 10.475, 7.637], [9.415, 7.41, 12.349], [7.614, 9.796, 6.328], [3.198, 8.731, 6.837], [0.568, 2.601, 8.905], [4.12, 1.438, 12.855], [9.346, 1.275, 5.54], [4.032, 0.138, 11.896], [1.461, 1.271, 8.913], [9.196, 4.045, 5.671], [5.118, 3.931, 13.004], [6.256, 6.469, 9.964], [0.492, 8.688, 15.683], [6.15, 9.936, 8.484], [1.002, 10.329, 8.331], [5.822, 5.256, 12.446], [3.392, 6.002, 7.714], [3.493, 7.612, 7.99], [7.356, 5.662, 12.818], [0.441, 7.893, 6.037], [5.853, 1.203, 6.522], [0.282, 7.858, 7.679], [1.754, 5.787, 7.78], [6.083, 5.442, 6.979], [7.752, 6.819, 10.476], [5.157, 0.281, 10.742], [0.398, 6.431, 8.489], [9.341, 2.633, 6.461], [5.77, 5.172, 10.822], [3.806, 3.027, 10.791], [2.081, 8.043, 5.765], [0.166, 2.857, 7.363], [4.703, 9.292, 6.356], [3.019, 4.216, 10.002], [6.062, 10.117, 6.867], [10.09, 9.16, 5.456], [2.502, 3.603, 12.985], [6.029, 2.026, 8.983], [2.173, 5.163, 12.634], [9.2, 10.286, 6.232], [1.024, 9.325, 9.581], [1.522, 3.749, 9.537], [1.134, 9.703, 11.135], [9.614, 5.577, 7.893], [10.289, 0.078, 11.406], [3.898, 2.973, 12.433], [9.806, 2.289, 9.916], [6.267, 6.156, 8.422], [2.665, 6.128, 13.788], [4.55, 5.86, 6.512], [2.493, 0.021, 11.435], [10.116, 6.56, 5.525], [7.469, 5.895, 6.206], [5.995, 3.833, 6.983], [8.076, 2.392, 7.44], [6.317, 0.569, 9.666], [4.414, 9.221, 12.618], [9.087, 5.544, 6.317], [9.182, 1.198, 10.963], [3.85, 4.76, 8.683], [1.222, 8.266, 11.892], [0.631, 5.555, 12.379], [5.301, 7.702, 10.5], [0.294, 6.953, 11.65], [6.465, 2.39, 7.465], [8.809, 1.882, 12.387], [0.27, 6.608, 10.059], [7.911, 7.032, 12.09], [2.858, 1.534, 21.538], [7.944, 0.596, 21.364], [4.481, 0.229, 23.504], [7.973, 1.49, 25.083], [7.932, 9.592, 19.944], [2.747, 8.257, 20.32], [9.825, 2.923, 20.334], [6.219, 2.642, 25.512], [4.457, 3.183, 16.831], [3.969, 6.859, 15.062], [9.719, 4.076, 23.981], [2.749, 9.612, 21.873], [4.48, 5.478, 23.499], [9.726, 0.2, 25.457], [0.97, 0.234, 23.5], [4.475, 6.738, 25.08], [9.796, 1.542, 21.811], [5.858, 6.496, 15.425], [9.728, 7.891, 25.51], [7.976, 8.206, 23.697], [4.478, 8.205, 23.692], [3.204, 8.023, 18.205], [7.856, 7.102, 19.706], [4.474, 1.491, 25.083], [6.123, 9.585, 21.811], [4.568, 5.582, 21.453], [6.285, 6.886, 21.637], [2.63, 2.987, 20.064], [4.419, 9.726, 19.883], [0.97, 1.491, 25.082], [8.061, 5.246, 17.084], [0.97, 2.958, 23.69], [0.972, 6.742, 25.077], [0.952, 1.558, 19.816], [9.913, 6.858, 21.123], [1.108, 5.655, 21.365], [6.23, 0.2, 25.455], [4.473, 2.952, 23.688], [2.722, 5.449, 25.442], [9.726, 9.328, 23.984], [7.969, 5.484, 23.5], [2.721, 4.072, 23.978], [7.97, 2.957, 23.692], [0.964, 5.482, 23.497], [0.908, 9.164, 20.073], [2.709, 6.889, 21.828], [5.499, 0.617, 17.324], [4.28, 9.551, 17.377], [4.379, 1.911, 19.475], [2.723, 7.888, 25.508], [1.133, 1.826, 15.755], [6.211, 8.316, 20.16], [9.653, 4.358, 21.897], [6.224, 5.449, 25.456], [9.645, 9.555, 21.756], [6.223, 7.89, 25.514], [6.904, 6.961, 16.968], [6.229, 9.324, 23.986], [7.981, 0.233, 23.502], [0.944, 0.273, 21.403], [7.91, 5.609, 21.327], [6.222, 4.075, 23.983], [6.241, 4.412, 21.782], [9.721, 2.642, 25.51], [2.723, 0.199, 25.451], [7.975, 6.738, 25.084], [2.722, 2.64, 25.508], [3.04, 5.9, 16.63], [2.831, 4.271, 21.838], [0.975, 8.208, 23.686], [9.72, 5.45, 25.452], [2.726, 9.324, 23.983], [0.962, 4.137, 20.098], [10.213, 0.306, 17.565], [8.186, 8.297, 16.135], [6.93, 8.277, 12.496], [6.37, 3.706, 18.842], [1.242, 1.494, 17.416], [5.98, 8.467, 18.024], [9.655, 9.361, 16.473], [4.534, 0.547, 21.364], [9.103, 0.158, 15.139], [4.972, 6.644, 12.884], [8.509, 4.494, 19.703], [2.569, 0.26, 17.531], [2.124, 2.946, 18.046], [9.483, 8.387, 20.013], [9.758, 8.36, 18.17], [8.424, 1.643, 14.224], [6.723, 1.545, 14.306], [6.038, 1.529, 21.561], [7.238, 2.407, 17.052], [9.801, 2.994, 18.049], [5.28, 6.03, 17.933], [4.0, 8.707, 15.637], [3.806, 4.664, 19.549], [1.912, 6.462, 19.514], [5.43, 2.344, 17.934], [8.128, 3.702, 17.994], [8.89, 3.092, 15.005], [4.486, 7.076, 20.03], [3.542, 6.125, 18.352], [8.156, 1.865, 19.863]]}, "run_times": ["melt and quench of 2 cells with the learned potential PET-MAD, 64 runs (175 atoms): 2,221 to 6,387 s each on 4 vCPUs (AMD EPYC, Intel Xeon).", "r²SCAN relaxation, 128 runs (175 atoms): 112 to 1,471 s each on 16 vCPUs (AMD EPYC, Intel Xeon).", "HSE06 single point, 4 runs (175 atoms): 628 to 1,194 s each on 16 vCPUs (AMD EPYC, Intel Xeon)."]}